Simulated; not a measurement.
{"formula": "Sr3Hf2VO9", "space_group": "C2/m", "property": "Bader charges", "method": {"name": "r²SCAN+U (U = 1 eV on V), with Bader's analysis of the density", "program": "our DFT code", "known_error": "In our tests on over 100 crystals, our DFT code's and VASP's mean charges of an element differed by 0.01 e in the median, and by about 0.3 e at most, in perchlorates, where our DFT code's match a calculation with all the electrons."}, "notes": ["Sites are numbered by element in the order of the structure's list, and are given only where an element's atoms differ by 0.05 e or more.", "A Bader charge is not an oxidation state: in a salt it's usually smaller, and in an alloy it also counts how the atoms share the space.", "Our own script averages the atoms' charges, and gives any maximum of the density on a bond between two like atoms of a non-metal or metalloid to those atoms.", "The values leave out spin–orbit coupling.", "The remaining notes are on the crystal's structure and ground state.", "r²SCAN+U can choose the wrong magnetic order, or give one to a crystal that really has none.", "A U can give moments to a compound with one d electron that really has none, as it does the metal SrVO₃, and VO₂, whose ions really pair.", "With a U, an order of the d orbitals can distort a crystal far more than it really does."], "values": {"mean_charges_e": {"Sr": 1.63, "Hf": 2.66, "V": 2.25, "O": -1.39}, "charges_of_unlike_sites_e": {"O1": -1.43, "O2": -1.43, "O3": -1.32, "O4": -1.38}, "mean_basin_volumes_Å3": {"Sr": 16.4, "Hf": 9.5, "V": 6.8, "O": 13.4}}, "structure": {"cell": {"a": 9.811, "b": 5.729, "c": 6.98, "beta": 91.06}, "sites": [["Sr", "2a", 0, 0, 0], ["Sr", "4i", 0.3338, 0, 0.3355], ["Hf", "4i", 0.3313, 0, 0.8251], ["V", "2c", 0, 0, 0.5], ["O", "2b", 0, 0.5, 0], ["O", "4e", 0.25, 0.25, 0], ["O", "4i", 0.143, 0, 0.6767], ["O", "8j", 0.0948, 0.2451, 0.3509]], "relaxed_in": "r²SCAN+U (U = 1 eV on V)", "starting_structure": "a calculated one from the Alexandria database"}, "ground_state": {"method": "r²SCAN+U", "program": "our DFT code", "energy_above_hull_meV_per_atom": 34, "magnetic_order": "antiferromagnetic"}, "notes_on_the_results": {"notes": ["The remaining notes are on the crystal's structure and ground state.", "The crystal's relaxation began in space group P-3m1 with 15 atoms in the primitive cell, and didn't keep that symmetry."]}, "run_times": {"this_property": ["Our DFT code, r²SCAN+U single point with Bader charges (30 atoms, 112 k-points, spin-polarised): 91 s on 16 vCPUs (AMD EPYC)."]}}